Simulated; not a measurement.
{"formula": "PbNiF6", "space_group": "R-3", "property": "dielectric response", "method": {"name": "r²SCAN+U (U = 2.4 eV on Ni) finite displacements for the vibrations and the Born charges, by forces and Berry phases, and HSE06 perturbation theory for the electronic permittivity, at 0 K, in its magnetic order and averaged over that order's domains", "program": "dft", "known_error": "In our tests of this method on magnetic insulators in which HSE06 gave a value, most of them with a U, the electronic permittivity was typically 5% from the measured one (12 crystals, whose mean errors reached 10%), and the static one typically 7% (15, many measured at room temperature, whose mean errors reached 21%)."}, "notes": ["Perturbation theory here doesn't take r²SCAN with spin, so the electronic permittivity is HSE06's, on the same structure.", "The indices and the reflectance, at normal incidence, hold well below the gap and above the vibrations, and the polarisability is by Clausius and Mossotti's relation. A single permittivity is a mean over directions, and the single index and the reflectance follow from the mean electronic permittivity. The principal indices are listed lowest first, and the birefringence is their spread.", "Tensors have x along a and y in the plane of a and b, and a Born tensor is that of the atom at its site's listed position, with a row for each direction of the field.", "The listed frequencies are harmonic, at Γ and transverse, with each degenerate set given once. Stability away from Γ wasn't calculated.", "The values leave out spin–orbit coupling.", "The remaining notes are on the crystal's structure and ground state.", "In our tests on five chlorides and bromides, the gap in r²SCAN with a U was up to 1.5 eV too narrow. We have tested no fluoride, whose gap may be several eV too narrow.", "r²SCAN+U can choose the wrong magnetic order, or give one to a crystal that really has none."], "values": {"static_permittivity": 5.86, "electronic_permittivity": 2.6, "ionic_permittivity": 3.26, "refractive_index": 1.61, "principal_refractive_indices": [1.603, 1.603, 1.629], "birefringence": 0.026, "reflectance_below_the_gap": 0.055, "electronic_polarisability_Å3_per_formula_unit": 8.91, "static_permittivity_tensor": [[5.6, 0, 0], [0, 5.6, 0], [0, 0, 6.37]], "electronic_permittivity_tensor": [[2.57, 0, 0], [0, 2.57, 0], [0, 0, 2.65]], "born_charges_e": [{"site": "Pb", "mean": 3.91, "tensor": [[3.9, -0.31, 0], [0.31, 3.9, 0], [0, 0, 3.92]]}, {"site": "Ni", "mean": 2.29, "tensor": [[2.19, 0.42, 0], [-0.42, 2.19, 0], [0, 0, 2.47]]}, {"site": "F", "mean": -1.03, "tensor": [[-1.2, -0.26, 0.49], [-0.22, -0.83, 0.25], [0.46, 0.27, -1.07]]}], "infrared_active_frequencies_cm-1": [131, 154, 168, 193, 316, 319, 490, 497], "permittivity_that_each_adds": [0.82, 0.72, 0.33, 0.19, 0.47, 0.05, 0.28, 0.41], "other_optical_frequencies_cm-1": [136, 232, 240, 271, 418, 535], "highest_polar_longitudinal_frequency_cm-1": 570}, "structure": {"cell": {"a": 5.115, "c": 14.218}, "sites": [["Pb", "3a", 0, 0, 0], ["Ni", "3b", 0, 0, 0.5], ["F", "18f", 0.0096, 0.3573, 0.2485]], "relaxed_in": "r²SCAN+U (U = 2.4 eV on Ni)", "starting_structure": "a measured one from the Crystallography Open Database"}, "ground_state": {"method": "r²SCAN+U", "program": "dft", "energy_above_hull_meV_per_atom": 0, "magnetic_order": "antiferromagnetic"}, "notes_on_the_results": {"notes": ["Of the 3.26 that the ions add to the mean permittivity, 0.82 comes from the vibration at 131 cm⁻¹ (kinetic energy 89% F and 10% Pb), 0.72 from that at 154 cm⁻¹ (72% F and 27% Pb) and 0.47 from that at 316 cm⁻¹ (47% F and 45% Ni). The polar vibrations' mean frequency, weighted by what each adds and taken over inverse squares, is 178 cm⁻¹.", "The lowest optical vibration's kinetic energy is 89% F and 10% Pb, and the highest one's 100% F.", "The structure's symmetry forbids piezoelectricity.", "For comparison, the crystal was relaxed again and calculated wholly in PBEsol, with a U of 6.2 eV on Ni. Its volume there is 2.6% larger. Its gap on the k-mesh is then 2.32 eV. That gives a mean electronic permittivity of 2.90 and a static one of 6.24, with the lowest vibration at 123 cm⁻¹. That relaxation, and any run in PBEsol with phonons or Berry phases, count in this record's times, but not in its values."]}, "run_times": {"this_property": ["r²SCAN+U finite-difference Γ-point phonons with their ground state (16 atoms, 72 k-points, spin-polarised): 8.5 min on 16 vCPUs (AMD EPYC).", "r²SCAN+U single point with Berry-phase polarisation, 25 runs (16 atoms, 144 k-points, spin-polarised): 23 to 36 s each on 16 vCPUs (AMD EPYC), summing to 13 min.", "HSE06 single point (16 atoms, 24 k-points, spin-polarised): 34 s on 16 vCPUs (AMD EPYC).", "HSE06 DFPT permittivity and Born charges with their ground state (16 atoms, 24 k-points, further k-points of its own for the field's response, spin-polarised): 2.3 min on 32 vCPUs (AMD EPYC).", "PBEsol+U single point (16 atoms, 48 k-points, spin-polarised): 21 s on 4 vCPUs (AMD EPYC).", "PBEsol+U single point (16 atoms, 168 k-points, spin-polarised): 14 s on 16 vCPUs (AMD EPYC).", "PBEsol+U relaxation (16 atoms, 48 k-points, spin-polarised, 7 steps): 10 s on 16 vCPUs (AMD EPYC).", "PBEsol+U single point with band energies, 2 runs (16 atoms, 168 k-points, spin-polarised): 16 s (bands at 29 k-points) and 19 s (bands at 154 k-points) on 16 vCPUs (AMD EPYC).", "PBEsol+U DFPT Γ-point phonons, permittivity and Born charges with their ground state (16 atoms, 72 k-points, further k-points of its own for the field's response, spin-polarised): 72 s on 16 vCPUs (AMD EPYC).", "Together these used 7.7 vCPU-hours."]}}